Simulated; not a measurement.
{"formula": "Mg14ZrAl", "space_group": "Amm2", "property": "relaxed structure and formation energy", "method": {"name": "r²SCAN", "program": "dft", "known_error": "On alloys and other crystals with few anions or none in our tests, it missed measured formation enthalpies by 0.05 eV per atom and volumes by 1.5% on average. Its competing phases and elements may have used any of our builds. Put on one zero, their energies agreed within 0.13 meV per atom in nine of ten, but about one magnetic run in fifty ended in another state."}, "notes": ["A learned potential took the relaxation's first steps, and DFT finished it. No distortion of lower symmetry was looked for, except any that an order of spins or orbitals brings, so the crystal may be unstable against one.", "The hull is built from a list of measured and predicted phases of these elements, in the same method. Most of those were relaxed by a learned potential and then loosely by DFT, which in a few left the potential's cell as it was.", "In our tests the cohesive energies of 22 transition metals missed by 0.4 eV per atom on average, and a compound carries its elements' errors in proportion.", "The states at the Fermi level are averaged over about 0.1 eV.", "A label such as Mg1 counts that element's sites, in the structure's order.", "The formation energy is relative to hcp Mg, ω-Zr (lower in r²SCAN than its usual form) and fcc Al.", "The relaxed crystal is itself among the listed phases, one from the Materials Project."], "caution": "Some of these results are doubtful; see the notes after them.", "values": {"formation_energy_eV_per_atom": 0.0, "energy_above_hull_meV_per_atom": 68, "cohesive_energy_eV_per_atom": 2.08, "band_gap_eV": 0.0, "states_at_fermi_level_per_eV_per_atom": 0.46, "unenhanced_sommerfeld_coefficient_mJ_per_K2_per_mol_of_atoms": 1.09, "density_g_per_cm3": 2.17, "volume_Å3_per_atom": 21.91, "magnetic_order": "none", "dimensions_of_bonding": 3, "is_polar": true, "nearest_neighbours_Å": {"Mg–Al": 3.05, "Mg–Mg": 3.06, "Mg–Zr": 3.1}, "neighbours": {"Mg1, Mg2 and Mg5": "12 Mg at 3.07 to 3.21 Å [anticuboctahedron]", "Mg3": "1 Zr at 3.10 Å and 11 Mg at 3.10 to 3.22 Å [anticuboctahedron]", "Mg4": "1 Al at 3.05 Å and 11 Mg at 3.09 to 3.23 Å [anticuboctahedron]", "Mg6": "8 Mg at 3.06 to 3.15 Å, 2 Al at 3.10 and 3.27 Å and 2 Zr at 3.17 and 3.20 Å [anticuboctahedron]", "Mg7": "10 Mg at 3.07 to 3.23 Å, 1 Al at 3.10 Å and 1 Zr at 3.11 Å [anticuboctahedron]", "Zr": "10 Mg at 3.10 to 3.20 Å and 2 Al at 3.10 Å [anticuboctahedron]", "Al": "10 Mg (2 at 3.05, 6 at 3.10 and 2 at 3.27 Å) and 2 Zr at 3.10 Å [anticuboctahedron]"}, "lowest_mixture_of_other_formulas": [{"formula": "Mg", "share_of_atoms": 0.875}, {"formula": "Zr6Al7", "space_group": "R-3m", "share_of_atoms": 0.081, "formation_energy_eV_per_atom": -0.558, "structure_is_by_analogy": true}, {"formula": "Zr4Al3", "space_group": "P6/mmm", "share_of_atoms": 0.044, "formation_energy_eV_per_atom": -0.512, "structure_is_from": "the Materials Project"}], "energy_above_that_mixture_meV_per_atom": 68}, "structure": {"cell": {"a": 10.164, "b": 6.199, "c": 11.13}, "sites": [["Mg", "2a", 0, 0, 0.0007], ["Mg", "2a", 0, 0, 0.5], ["Mg", "4c", 0.2485, 0, 0.6616], ["Mg", "4c", 0.2588, 0, 0.1592], ["Mg", "4d", 0, 0.2477, 0.2499], ["Mg", "4e", 0.5, 0.247, 0.7537], ["Mg", "8f", 0.2531, 0.2475, 0.4141], ["Zr", "2b", 0.5, 0, 0.5046], ["Al", "2b", 0.5, 0, 0.9964]], "relaxed_in": "r²SCAN", "before_relaxation": {"source": "a calculated one from the Alexandria database", "space_group": "Amm2", "cell": {"a": 10.325, "b": 6.226, "c": 11.07}, "sites": [["Mg", "2a", 0, 0, 0], ["Mg", "2a", 0, 0, 0.4991], ["Mg", "4c", 0.251, 0, 0.6615], ["Mg", "4c", 0.258, 0, 0.1615], ["Mg", "4d", 0, 0.2491, 0.2498], ["Mg", "4e", 0.5, 0.247, 0.7517], ["Mg", "8f", 0.2547, 0.2481, 0.4156], ["Zr", "2b", 0.5, 0, 0.5022], ["Al", "2b", 0.5, 0, 0.9973]]}}, "notes_on_the_results": {"notes": ["Learned potentials relaxed some other structures of this formula and put them higher, and DFT didn't calculate them, so one may still be lower. The nearest is in space group P-6m2, and is estimated to lie about 25 meV per atom higher.", "No lower state came from starting with parallel or opposed spins."]}, "run_times": {"relaxation_and_ground_state": ["The learned potential PET-MAD, first guess at the structure, which DFT may not use (16 atoms): 11 s on 4 vCPUs (AMD EPYC).", "r²SCAN single point, 4 runs (16 atoms): from 19 s (108 k-points, light settings) to 39 s (32 k-points, spin-polarised) on 4 vCPUs (AMD EPYC), summing to 1.8 min.", "r²SCAN single point, 8 runs: from 14 s (16 atoms, 108 k-points, spin-polarised, light settings) to 42 s (32 atoms, 72 k-points, spin-polarised, light settings) on 16 vCPUs (AMD EPYC), summing to 3.1 min.", "r²SCAN relaxation (16 atoms, 120 k-points, 6 steps): 18 s on 16 vCPUs (AMD EPYC).", "r²SCAN single point with band energies (16 atoms, 128 k-points, bands at 134 k-points): 28 s on 16 vCPUs (AMD EPYC).", "Together these used 69 vCPU-minutes."]}}